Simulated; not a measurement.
{"material": "amorphous SiO₂/largely crystalline HfO₂ with an oxide layer of Ho, at 3.6×10¹⁴ cations/cm²", "family": "thinner and thicker dipole layers between amorphous silica and largely crystalline hafnia", "design": {"dopant": "Ho", "codopant": null, "share": 50, "cations": 4}, "added_cations_1e14_per_cm2": {"Ho": 3.63}, "method": "Learned potentials made this structure. NEP89 quenched the two films, and PET-MAD relaxed them, and then, with every mass set to 25 u, melted the middle of the stack at 5000 K, held it at 3200 K for 4.5 ps, cooled it to 1400 K in 9 ps and then to 100 K, and relaxed it. r²SCAN in our DFT code at 500 eV (PAW, Γ point, dipole correction) then relaxed it for up to 12 steps, towards 0.12 eV/Å. Atoms tagged 0 stayed where the potentials put them, and those tagged 2 moved as one body. The undoped stacks' and crystalline oxides' values were calculated beforehand in our DFT code, with the same PAW files. A threshold shift is the vacuum step of a blank, which is the same stack with a layer of HfO₂, less this stack's. The learned potential is poor for open 4f shells, so it melted Y in place of Ho, and only the DFT relaxation tells the two apart. There Ho is trivalent, with its 4f electrons held in the core, so their levels are left out of the gap. The blank's layer has as many cations as this one. What HSE06 adds to the blank is taken from a blank with eight. No cell was tested for whether bonds still join the silica to the hafnia.", "check_against_measurements": "At this dose the method failed its check. With La, Al and Y, mean shifts from the blank were 0.165 V off, where predicting no shift gives 0.166, though the three came out in the measured order. From the stack with no layer, which wasn't the check's zero, they were 0.05 V off. The measured values were interpolated or scaled from other doses, and the other elements and quantities are unchecked at this one. No measured shift was compared for Ho.", "limits": "There is no silicon channel, gate metal or fixed charge, and the layer was put at the interface by hand. The potentials have no explicit long-range electrostatics. PET-MAD's energies favour large dipoles more than r²SCAN's do, so it probably exaggerates differences between layers. The slab's free faces can set its gap. The melt's height is fixed by an assumed volume for each oxide, which the added thickness mostly repeats.", "note": "This is one small glass. Its step scatters from glass to glass by 0.6 to 1.2 V, depending on the layer, so only the mean of many is a prediction. A state's shares are as our DFT code divides it among the atoms, and another division would give other shares.", "caution": "Some of these results are doubtful; see the notes after them.", "zero_of_the_shifts": "The blank only adds HfO₂ to HfO₂, which should shift nothing, yet its vacuum step lies 0.21 ± 0.05 V from that of the stack with no layer, for an unknown cause. So the zero of these shifts is unsure by about that much, and those from the blank were mostly more negative than the measured ones. This layer's mean shift is negative from the blank and positive from the stack with no layer, so the calculation doesn't show which way it moves a threshold.", "threshold_shift_of_all_cells_V": {"mean": -0.063, "standard_error": 0.062, "cells": 128, "mean_from_the_stack_with_no_layer": 0.15}, "r2SCAN": {"vacuum_step_hafnia_less_silica_eV": -0.443, "slab_gap_eV": 4.251, "highest_filled_state_shares": {"O": 0.96, "Si": 0.0, "Hf": 0.04, "Ho": 0.0}, "lowest_empty_state_shares": {"O": 0.44, "Si": 0.02, "Hf": 0.48, "Ho": 0.06}, "threshold_shift_V": -0.971, "largest_force_left_eV_per_angstrom": 0.433, "dopants": {"Ho": {"effective_coordination_number": 5.11, "oxygen_bond_angstrom": 2.236, "share_of_its_oxygens_on_Si": 0.39, "share_of_its_oxygens_on_Hf": 0.72}}, "Si_O_Si_bridges": 43, "oxygens_on_one_Si": 10, "O_O_bonds": 0}, "structure_from_the_learned_potentials": {"cell_angstrom": [10.5, 10.5, 28.0], "elements": "O O O O O Si Si Si Si O Si Si O O O O O O O O Si Si O O Si Si O O O O Si O O Si Si O O Si O O Si Si Si Si O Si O O O O O O Si Si O O O Si O O O O O Si O O O O O Si O O Hf O Hf Hf Hf Hf O O O O O O O O O O O Hf O O O O O O O O O O O O O O Hf Hf Hf O O O O O Hf Hf Hf O O O O O Hf Hf Hf Hf Hf Hf O Hf O Hf Hf O O O O O Hf Hf O O Hf O O O O Ho O Ho Ho O O Ho O O", "tags": "0110100111100100111001010110001111000011111110111000011100000000001110012211112111212112212221211212122112122121212112121221222211221111212221121111111111", "positions_angstrom": [[1.5, 6.109, 8.683], [10.223, 1.91, 11.912], [10.082, 9.791, 11.958], [9.453, 1.032, 5.356], [9.74, 7.309, 12.57], [4.208, 8.184, 6.361], [9.647, 2.476, 6.151], [6.78, 8.887, 15.036], [0.088, 8.28, 11.596], [3.476, 9.411, 10.367], [8.161, 4.652, 9.53], [3.072, 6.487, 8.55], [7.533, 4.379, 8.052], [9.695, 4.433, 12.767], [8.498, 3.562, 5.738], [2.8, 2.696, 7.675], [2.404, 1.819, 9.978], [1.221, 3.901, 11.008], [4.11, 7.968, 12.491], [9.347, 2.106, 7.714], [7.524, 4.675, 6.466], [10.206, 3.481, 11.502], [7.769, 8.031, 7.795], [4.074, 4.028, 10.584], [6.704, 9.218, 7.825], [0.026, 6.739, 8.99], [5.213, 9.137, 14.548], [3.265, 4.152, 5.591], [8.193, 6.123, 6.082], [9.105, 8.671, 5.555], [2.69, 3.092, 10.976], [6.29, 2.695, 11.156], [9.16, 0.549, 9.862], [6.328, 1.363, 12.079], [9.963, 10.041, 5.868], [0.976, 9.902, 5.348], [5.645, 8.907, 6.64], [2.952, 1.328, 8.54], [5.472, 0.239, 11.3], [3.041, 2.574, 12.419], [3.847, 8.326, 14.057], [3.164, 8.044, 11.172], [9.314, 0.643, 11.472], [5.619, 4.174, 11.2], [9.292, 5.813, 9.5], [2.338, 2.895, 6.119], [7.857, 0.806, 12.176], [3.46, 6.83, 10.122], [5.664, 4.785, 12.711], [3.351, 7.867, 7.714], [0.69, 3.065, 5.986], [9.98, 10.101, 7.49], [4.397, 5.188, 6.229], [4.847, 10.16, 9.936], [5.9, 9.141, 9.243], [3.722, 6.974, 14.895], [5.934, 4.643, 6.026], [2.359, 10.478, 5.963], [3.961, 5.355, 7.798], [3.424, 9.337, 5.541], [2.252, 0.192, 7.595], [2.692, 1.472, 5.369], [4.458, 0.77, 8.804], [8.807, 7.499, 6.688], [10.143, 7.243, 7.551], [4.354, 6.725, 5.614], [10.469, 7.982, 10.013], [9.014, 3.533, 10.353], [6.851, 5.089, 10.465], [9.003, 0.622, 8.271], [7.481, 0.161, 7.842], [1.683, 8.093, 11.843], [4.043, 4.937, 22.223], [5.192, 3.186, 22.648], [0.474, 8.508, 18.196], [4.824, 4.488, 17.868], [10.391, 4.6, 14.76], [5.262, 0.767, 15.333], [10.442, 3.196, 22.652], [5.651, 1.728, 13.52], [3.554, 2.94, 18.077], [1.221, 1.332, 16.901], [2.75, 3.193, 22.599], [0.901, 6.667, 18.989], [5.513, 4.937, 20.834], [8.758, 4.744, 17.858], [0.847, 6.452, 15.117], [5.512, 8.439, 20.831], [10.439, 10.194, 22.647], [0.005, 1.192, 18.587], [7.997, 10.193, 22.597], [8.039, 8.443, 20.64], [5.514, 1.44, 20.829], [1.14, 4.745, 16.976], [2.748, 10.19, 22.594], [1.398, 10.183, 18.945], [3.733, 4.504, 16.025], [2.792, 1.445, 20.639], [6.461, 10.182, 18.984], [2.79, 8.444, 20.635], [3.483, 1.856, 15.273], [5.19, 10.189, 22.644], [5.187, 6.687, 22.647], [6.019, 2.034, 16.599], [7.735, 3.058, 17.014], [1.378, 10.195, 21.121], [2.27, 10.092, 16.269], [8.041, 4.941, 20.642], [10.438, 6.692, 22.648], [7.008, 6.873, 18.794], [7.996, 6.696, 22.598], [8.805, 1.762, 17.911], [6.631, 3.189, 21.122], [0.037, 4.902, 18.648], [1.381, 3.196, 21.124], [6.885, 8.132, 16.487], [2.718, 9.436, 14.437], [8.042, 1.445, 20.641], [1.616, 3.667, 14.619], [8.0, 3.193, 22.599], [2.625, 6.336, 16.436], [4.04, 8.438, 22.22], [9.291, 8.442, 22.225], [7.692, 6.243, 16.972], [6.627, 6.689, 21.123], [9.294, 4.942, 22.226], [2.746, 6.694, 22.59], [4.046, 1.439, 22.223], [2.287, 8.239, 17.126], [2.265, 3.0, 16.482], [6.629, 10.19, 21.122], [0.262, 8.444, 20.835], [6.404, 4.786, 16.587], [6.243, 3.226, 18.89], [8.65, 6.0, 15.007], [9.424, 9.812, 18.698], [9.294, 1.444, 22.226], [7.719, 8.786, 18.515], [0.264, 1.448, 20.836], [2.791, 4.939, 20.637], [1.376, 6.693, 21.119], [9.31, 7.525, 17.349], [3.815, 6.114, 18.032], [0.262, 4.943, 20.833], [7.575, 8.072, 13.917], [7.88, 6.09, 12.953], [7.166, 10.41, 15.312], [4.966, 1.314, 18.598], [9.893, 7.972, 14.924], [9.084, 3.364, 15.568], [4.172, 10.479, 16.927], [4.013, 3.578, 13.94], [0.752, 3.091, 19.03], [0.306, 9.421, 16.267]]}, "structure_after_r2SCAN": {"cell_angstrom": [10.5, 10.5, 28.0], "elements": "O O O O O Si Si Si Si O Si Si O O O O O O O O Si Si O O Si Si O O O O Si O O Si Si O O Si O O Si Si Si Si O Si O O O O O O Si Si O O O Si O O O O O Si O O O O O Si O O Hf O Hf Hf Hf Hf O O O O O O O O O O O Hf O O O O O O O O O O O O O O Hf Hf Hf O O O O O Hf Hf Hf O O O O O Hf Hf Hf Hf Hf Hf O Hf O Hf Hf O O O O O Hf Hf O O Hf O O O O Ho O Ho Ho O O Ho O O", "tags": "0110100111100100111001010110001111000011111110111000011100000000001110012211112111212112212221211212122112122121212112121221222211221111212221121111111111", "positions_angstrom": [[1.5, 6.109, 8.683], [10.411, 1.778, 11.742], [10.162, 9.682, 11.956], [9.453, 1.032, 5.356], [9.825, 7.147, 12.563], [4.208, 8.184, 6.361], [9.647, 2.476, 6.151], [6.773, 8.32, 14.771], [0.138, 8.166, 11.62], [3.532, 9.338, 10.44], [8.266, 4.561, 9.481], [3.072, 6.487, 8.55], [7.533, 4.379, 8.052], [9.736, 4.201, 12.606], [8.498, 3.562, 5.738], [2.8, 2.696, 7.675], [2.498, 1.796, 10.022], [1.337, 3.874, 10.916], [4.142, 7.644, 12.478], [9.347, 2.106, 7.714], [7.524, 4.675, 6.466], [10.346, 3.342, 11.347], [7.769, 8.031, 7.795], [4.223, 3.956, 10.407], [6.704, 9.218, 7.825], [0.033, 6.734, 8.99], [5.11, 8.334, 14.767], [3.265, 4.152, 5.591], [8.193, 6.123, 6.082], [9.105, 8.671, 5.555], [2.832, 3.12, 10.955], [6.382, 2.542, 11.105], [9.203, 0.452, 9.835], [6.467, 1.218, 12.048], [9.963, 10.041, 5.868], [0.976, 9.902, 5.348], [5.645, 8.907, 6.64], [2.952, 1.328, 8.54], [5.57, 0.128, 11.271], [3.269, 2.824, 12.435], [3.766, 7.649, 14.066], [3.22, 7.93, 11.183], [9.438, 0.526, 11.434], [5.707, 4.015, 11.126], [9.328, 5.771, 9.492], [2.338, 2.895, 6.119], [8.002, 0.726, 12.14], [3.519, 6.766, 10.088], [5.817, 4.595, 12.642], [3.351, 7.867, 7.714], [0.69, 3.065, 5.986], [9.98, 10.101, 7.49], [4.397, 5.188, 6.229], [4.854, 10.122, 9.925], [5.885, 9.099, 9.214], [3.549, 6.192, 14.688], [5.934, 4.643, 6.026], [2.359, 10.478, 5.963], [3.961, 5.355, 7.798], [3.424, 9.337, 5.541], [2.252, 0.192, 7.595], [2.692, 1.472, 5.369], [4.458, 0.77, 8.804], [8.807, 7.499, 6.688], [10.143, 7.243, 7.551], [4.354, 6.725, 5.614], [10.46, 7.948, 10.023], [9.172, 3.41, 10.176], [6.986, 4.938, 10.47], [9.003, 0.622, 8.271], [7.481, 0.161, 7.842], [1.732, 7.966, 11.801], [4.142, 4.109, 21.921], [5.292, 2.358, 22.346], [0.419, 7.656, 18.118], [4.726, 3.752, 17.749], [10.228, 3.942, 14.647], [5.099, 0.109, 15.079], [10.542, 2.367, 22.35], [5.809, 1.49, 13.5], [3.491, 2.194, 17.84], [1.157, 0.611, 16.665], [2.85, 2.365, 22.297], [0.992, 5.782, 18.726], [5.612, 4.109, 20.532], [8.63, 3.931, 17.526], [0.696, 5.783, 15.052], [5.611, 7.61, 20.529], [10.538, 9.366, 22.345], [-0.086, 0.403, 18.315], [8.097, 9.365, 22.295], [8.139, 7.614, 20.338], [5.613, 0.612, 20.527], [0.994, 3.943, 16.748], [2.847, 9.362, 22.292], [1.424, 9.425, 18.628], [3.569, 3.837, 15.883], [2.891, 0.617, 20.337], [6.474, 9.402, 18.686], [2.889, 7.616, 20.333], [3.553, 1.381, 14.885], [5.289, 9.361, 22.342], [5.287, 5.859, 22.344], [5.902, 1.221, 16.418], [7.634, 2.25, 16.702], [1.477, 9.367, 20.819], [2.136, 9.318, 16.306], [8.14, 4.113, 20.34], [10.538, 5.863, 22.346], [6.873, 6.125, 18.464], [8.095, 5.868, 22.295], [8.792, 0.926, 17.426], [6.731, 2.361, 20.82], [-0.102, 4.122, 18.408], [1.481, 2.368, 20.821], [7.314, 7.611, 16.157], [2.645, 8.757, 14.449], [8.142, 0.616, 20.339], [1.224, 2.77, 14.444], [8.099, 2.365, 22.297], [2.468, 5.572, 16.328], [4.14, 7.61, 21.918], [9.39, 7.614, 21.923], [7.604, 5.451, 16.695], [6.727, 5.861, 20.821], [9.393, 4.113, 21.924], [2.846, 5.866, 22.288], [4.145, 0.611, 21.921], [2.204, 7.453, 17.031], [2.206, 2.237, 16.099], [6.728, 9.362, 20.82], [0.362, 7.616, 20.533], [6.221, 4.045, 16.311], [6.234, 2.433, 18.63], [8.512, 5.434, 14.788], [9.415, 9.039, 18.577], [9.394, 0.616, 21.924], [7.737, 8.011, 18.24], [0.363, 0.62, 20.534], [2.891, 4.111, 20.335], [1.476, 5.865, 20.817], [9.309, 6.57, 17.385], [3.752, 5.394, 17.869], [0.361, 4.115, 20.531], [7.379, 7.514, 13.553], [7.921, 5.691, 12.684], [7.034, 9.885, 14.791], [4.904, 0.565, 18.379], [9.774, 7.323, 14.847], [8.745, 2.717, 15.151], [4.021, 9.907, 16.717], [4.524, 3.282, 14.019], [0.581, 2.31, 18.786], [0.161, 8.652, 16.237]]}, "notes_on_the_results": {"known_limit": "Where our DFT code holds a lanthanide's 4f shell in the core, it uses pslibrary's PAW files with an added f projector. That projector was set by agreement with VASP, so a repeat in VASP isn't wholly independent. "}, "run_times": ["melt and quench of 2 cells with the learned potential PET-MAD, 64 runs (154 atoms): 1,901 to 5,498 s each on 4 vCPUs (AMD EPYC, Intel Xeon).", "r²SCAN relaxation in our DFT code, 128 runs (154 atoms): 103 to 530 s each on 16 vCPUs (AMD EPYC, Intel Xeon).", "HSE06 single point in our DFT code, 4 runs (154 atoms): 610 to 1,066 s each on 16 vCPUs (AMD EPYC, Intel Xeon)."]}